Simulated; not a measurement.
{"title": "Diffusion of Mg through Ta₂AlC, by Al vacancies", "series": ["Guests in Ta₂AlC, on the Al site", "Mg in conducting carbides, on a metal's site"], "method": "Plane-wave PAW DFT in our DFT code, in a neutral periodic cell of the ideal crystal, of fixed size, at 0 K, with no zero-point energy or spin–orbit coupling. The learned potential PET-OMat-S 1.0 proposed starting structures, and gives none of the values. r²SCAN relaxed them with quicker settings: a 2×2×2 k-mesh, a smearing of 0.2 eV, coarser grids, larger cores for a host's late metals, and plane waves that fade out around 390 eV. r²SCAN's energies are single points at those structures, on a 6×6×5 mesh (interpolated from a coarser one) with that cutoff at 390 eV and a search for lower electronic and magnetic states, and are extrapolated from a smearing of 0.1 eV to none. PBEsol, RPBE and optB86b-vdW gave single points on the coarse mesh, with spin only where r²SCAN has moments and with those structures stretched to each one's own lattice, and take r²SCAN's correction for the mesh. Tantalum has 13 valence electrons.", "search": "The potential found 10 forms and tried 37 paths between them. r²SCAN then made 12 relaxations, screened the saddles that could matter by single points, and made 4 climbing-image elastic bands, from bent starts. No saddle's vibrations were calculated. The search allows one vacancy, within 6.1 Å of the guest, and at most one host atom on a wrong site, so it leaves out clusters of vacancies. This is diffusion through the perfect lattice, while in a real film grain boundaries are often much faster.", "definitions": "The migration barrier is the highest saddle of the lowest path found on which the guest can travel without end, over the defect's lowest form. The pair has to travel as a whole, so the vacancy must also get round the guest, or leave it and come back. A binding energy is positive where the two attract. The activation energies are the highest saddle over the lone guest on its site, with and without the cost of making the vacancy, and hold at low temperature while few guests are paired. But where a vacancy costs less than the binding energy, most guests on these sites are paired in equilibrium, so the one with equilibrium vacancies counts from the pair, and equals the migration barrier. Clusters aren't allowed for. A guest that prefers another sort of site has to pay that difference too. A removed host atom joins its own pure element (body-centred cubic Ta; face-centred cubic Al; diamond), so energies for different sites aren't for one equilibrium. A relaxation volume is by how much the defect would swell the crystal at a fixed shape (which the bulk modulus also assumes), and directions are on the conventional cell's three axes.", "known_errors": "Against measurements, the main method's activation energies with equilibrium vacancies, taken at a pure element's chemical potential or midway between the two and not at these records' narrower limits, were 51% off on average (2.25 eV, and at worst 101% too high, for Mo in MoSi₂) for 10 cases in TiC, ZrC, NbC, NiAl, MoSi₂, TiSi₂, CoSi₂ and TiN, and 9 were too high. That misses our mark for the values. The other functionals erred alike. The cell's size and the search's limits explain a part. The rest, which wasn't tested, is probably that real samples are off stoichiometry, and diffuse by clusters of defects or along boundaries. So diffusion in a real film may be many decades faster. The barrier wasn't checked apart from the other terms. In tests, a final mesh 1.6 times as dense moved 9 barriers by 0.01 eV on average (0.4% of their size, and 0.03 eV at most), and 21 vacancies' formation energies by 0.03 eV on average (1.4% of their size, and 0.13 eV at most). Cells of twice the size moved 14 barriers by 0.09 eV on average (3.0% of their size, and 0.39 eV at most), and 12 vacancies' formation energies by 0.07 eV on average (2.3% of their size, and 0.29 eV at most). VASP in our DFT code's place moved 7 barriers by 0.01 eV on average (0.3% of their size, and 0.02 eV at most), and 4 vacancies' formation energies by 0.01 eV on average (0.3% of their size, and 0.02 eV at most). The search can miss a lower path or form. Of 53 routes that a test searched again, twice as hard and with other potentials, 4 ended with a saddle or a resting form over 0.1 eV lower, and 2 with one that much higher, by up to 23% of the barrier. Binding energies are less sure in proportion. The denser mesh moved 7 of them by 0.03 eV on average (9% of their size, and 0.06 eV at most), and the larger cells moved 10 by 0.04 eV (10%, and 0.14 eV at most).", "host": {"name": "Ta₂AlC", "structure": "layered MAX phase", "space_group": "P6_3/mmc (194)", "r²SCAN lattice constants, Å": [3.076, 3.076, 13.93], "r²SCAN bulk modulus, GPa": 205, "supercell": "128 sites, at least 12.3 Å from their images", "formation energy, eV per atom": {"r²SCAN": -0.62, "PBEsol": -0.58, "RPBE": -0.56, "optB86b-vdW": -0.57}}, "values": {"migration barrier, eV": {"r²SCAN": 0.87, "PBEsol": 0.82, "RPBE": 0.8, "optB86b-vdW": 0.81}, "vacancy's formation energy, eV": {"against pure Al": {"r²SCAN": 2.94, "PBEsol": 3.01, "RPBE": 2.71, "optB86b-vdW": 2.92}}, "activation energy with equilibrium vacancies, eV": {"against pure Al": {"r²SCAN": 3.88, "PBEsol": 3.88, "RPBE": 3.56, "optB86b-vdW": 3.79}}, "binding energy of the lowest pair, eV": {"r²SCAN": -0.07, "PBEsol": -0.05, "RPBE": -0.05, "optB86b-vdW": -0.06}, "activation energy at a fixed concentration of vacancies, eV": {"r²SCAN": 0.94, "PBEsol": 0.87, "RPBE": 0.85, "optB86b-vdW": 0.87}, "r²SCAN binding energy of a pair 5.33 Å apart, eV": -0.07, "the path's highest hop that moves the guest": {"in which": "the guest moves 2.93 Å", "its top over the lowest pair, eV": {"r²SCAN": 0.87, "PBEsol": 0.82, "RPBE": 0.8, "optB86b-vdW": 0.81}}, "directions": "That barrier is for travel within the (0 0 1) plane or any equivalent. No way in all three dimensions was established. A vacancy that goes further than 6.1 Å from the guest wasn't tried, and might open more directions at that barrier.", "agreement": "r²SCAN, PBEsol, RPBE and optB86b-vdW put the migration barrier from 0.80 to 0.87 eV, a spread of 8% of r²SCAN's value."}, "rates": {"about": "Each is log₁₀ of a rate in s⁻¹, as ν exp(−E/kT) with that functional's energy. ν is 4.2 THz, the frequency in a sine-shaped well of the limiting hop's r²SCAN height, length and mass. That leaves out the entropy and the number of equivalent hops, which can add two or more decades, and an error of 0.1 eV is 0.75 decades at 400 °C.", "one pair's passages over the highest saddle": {"100 °C": {"r²SCAN": 0.8, "PBEsol": 1.5, "RPBE": 1.9, "optB86b-vdW": 1.6}, "400 °C": {"r²SCAN": 6.1, "PBEsol": 6.4, "RPBE": 6.7, "optB86b-vdW": 6.5}, "800 °C": {"r²SCAN": 8.5, "PBEsol": 8.7, "RPBE": 8.9, "optB86b-vdW": 8.8}}}, "the lowest form, in r²SCAN": {"form": "The guest is on a site of Al, 0.02 Å from its centre. Empty site: Al (5.3 Å from the guest).", "guest's nearest atoms' distances, Å": {"Ta": [2.88, 2.88, 2.89, 2.89, 2.89, 2.89], "Al": [3.05, 3.06, 3.09, 3.09, 3.1, 3.1]}, "guest's moment, μB": 0.0, "relaxation volume, Å³": 3.0, "atoms around the guest (x y z from it, Å)": "Ta -1.54 0.89 -2.26; Ta -1.54 0.89 2.26; Ta 1.56 0.88 -2.26; Ta 0.02 -1.80 2.26; Ta 1.57 0.88 2.26; Ta 0.01 -1.80 -2.26; Al -1.49 -2.66 0.00; Al 1.56 2.63 0.00; Al 3.09 0.02 0.00; Al 1.52 -2.68 0.00; Al -3.10 0.08 0.00; Al -1.62 2.64 0.00"}, "the highest saddle, in r²SCAN": {"on a hop in which": "the guest moves 2.93 Å", "guest's nearest atoms' distances, Å": {"Al": [2.58, 2.86], "Ta": [2.68, 2.69, 3.05, 3.06, 3.06, 3.06]}, "guest's moment, μB": 0.0, "relaxation volume, Å³": 5.0, "atoms around the guest (x y z from it, Å)": "Al -2.23 1.30 0.00; Ta 1.09 -0.64 -2.36; Ta 1.09 -0.64 2.37; Al 2.47 -1.43 0.00; Ta -0.50 2.03 -2.22; Ta -2.01 -0.59 -2.22; Ta -0.50 2.03 2.23; Ta -2.01 -0.59 2.23"}, "path": {"about": "Energies here are r²SCAN's with the quicker settings, over form A, which is the lowest with the final ones. These hops can be repeated without end, and each round advances the guest by 2.66 Å along [1 2 0] on average.", "forms": {"A": {"energy, eV": 0.0, "form": "The guest is on a site of Al, 0.02 Å from its centre. Empty site: Al (5.3 Å from the guest)."}, "B": {"energy, eV": 0.15, "form": "The guest is on a site of Al, 0.07 Å from its centre. Empty site: Al (3.0 Å from the guest)."}, "C": {"energy, eV": 0.03, "form": "The guest is on a site of Al, 0.0 Å from its centre. Empty site: Al (5.3 Å from the guest)."}}, "hops": [{"from": "A", "to": "B", "in which": "an atom of Al moves 2.9 Å", "top, eV": 0.74}, {"from": "B", "to": "C", "in which": "an atom of Al moves 2.94 Å", "top, eV": 0.83}, {"from": "C", "to": "B", "in which": "an atom of Al moves 2.94 Å", "top, eV": 0.83}, {"from": "B", "to": "B", "in which": "the guest moves 2.93 Å", "top, eV": 0.89}, {"from": "B", "to": "A", "in which": "an atom of Al moves 2.9 Å", "top, eV": 0.74}]}, "run_times": ["r²SCAN relaxation of the perfect supercell, in our DFT code (128 atoms): 80 s on 16 vCPUs (AMD EPYC).", "r²SCAN single points at the full cutoff, on the fine mesh with a search for lower electronic states, and on the coarse mesh, in our DFT code, 2 runs (127 to 128 atoms): 468 to 488 s each on 32 vCPUs (AMD EPYC).", "single points in PBEsol, RPBE, optB86b-vdW, in our DFT code, 2 runs (127 to 128 atoms): 179 to 204 s each on 8 vCPUs (AMD EPYC, Intel Xeon).", "relaxations of a reference crystal or molecule in each functional, in our DFT code, 10 runs (1 to 8 atoms): 4 to 43 s each on 8 vCPUs (AMD EPYC, Intel Xeon).", "a search for forms and paths with the learned potential PET-OMat-S 1.0, which only proposes structures (127 atoms): 374 s on 8 vCPUs (Intel Xeon).", "a stretch of the search for the lowest path, which is many r²SCAN relaxations and elastic bands, in our DFT code (127 atoms): 95 s on one H100.", "r²SCAN single points at the full cutoff, on the fine mesh with a search for lower electronic states, and on the coarse mesh, in our DFT code, 6 runs (127 to 128 atoms): 30 to 43 s each on one H100.", "single points in PBEsol, RPBE, optB86b-vdW, in our DFT code, 2 runs (127 to 128 atoms): 12 to 30 s each on one H100.", "a search for single sites' forms with the learned potential PET-OMat-S 1.0, which only proposes structures, 2 runs (127 to 128 atoms): 86 to 206 s each on 4 vCPUs (AMD EPYC).", "r²SCAN relaxations of one site, in our DFT code, 2 runs (127 to 128 atoms): 123 to 257 s each on 8 vCPUs (AMD EPYC, AMD EPYC 9755)."]}